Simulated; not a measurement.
{"formula": "Zr6AlSn", "space_group": "P-6m2", "property": "plasma frequency and Fermi velocity", "method": {"name": "r²SCAN", "program": "The DFT code and BoltzTraP2 26.3.1", "known_error": "In our tests on 28 metals, its plasma frequencies missed the measured ones by 13% in the median and were mostly too high, most of all in the magnets Fe and FeSn, at 1.7 and 2.6 times the measured."}, "notes": ["BoltzTraP2 interpolated the bands from 624 irreducible k-points. The sums over the Fermi surface are at 300 K, without spin–orbit coupling. The plasma frequency is Drude's, unscreened. All electrons are taken to have one mean free path λ, which isn't calculated. Correlations that make electrons heavier are left out."], "structure": {"cell": {"a": 6.259, "c": 5.124}, "sites": [["Zr", "3j", 0.4972, 0.5028, 0], ["Zr", "3k", 0.8373, 0.1627, 0.5], ["Al", "1a", 0, 0, 0], ["Sn", "1d", "1/3", "2/3", 0.5]], "relaxed_in": "r²SCAN", "starting_structure": "a calculated one from the Alexandria database"}, "values": {"plasma_frequency_eV": 2.72, "rms_fermi_velocity_1e5_m_per_s": 3.26, "resistivity_times_mean_free_path_1e-16_ohm_m2": 23.5, "lowest_plasma_frequency_eV": 2.15, "highest_plasma_frequency_eV": 3.6, "resistivity_times_mean_free_path_along_best_axis_1e-16_ohm_m2": 13.2, "resistivity_times_mean_free_path_along_worst_axis_1e-16_ohm_m2": 38.3}, "ground_state": {"method": "r²SCAN", "program": "dft", "energy_above_hull_meV_per_atom": 34, "magnetic_order": "none"}, "notes_on_the_results": {"notes": ["The plasma frequency is 2.15 eV in the ab plane and 3.60 along c, with a root mean square of 2.72. On their own k-mesh, these sums have 0.58 states per eV and atom at the Fermi level.", "The resistivity times λ is 38.3 × 10⁻¹⁶ Ω m² in the ab plane and 13.2 along c, with a harmonic mean of 23.5.", "The remaining notes are on the crystal's structure and ground state.", "Another structure of this formula, one built by analogy with a form of Zr₆InAl, in space group P4/mmm, lies 9 meV per atom below the crystal."]}, "run_times": {"this_property": ["r²SCAN single point with band energies, 2 runs (8 atoms, 392 k-points): 17 s (bands at 50 k-points) and 23 s (bands at 112 k-points) on 4 vCPUs (AMD EPYC).", "r²SCAN single point with band energies, 5 runs (8 atoms, 392 k-points): from 13 s (bands at 270 k-points) to 22 s (bands at 624 k-points) on 16 vCPUs (AMD EPYC), summing to 95 s.", "BoltzTraP2, band interpolation and Boltzmann transport, 4 runs (8 atoms, 7 bands): from 4 s (50 irreducible k-points) to 6 s (624 irreducible k-points) on 4 vCPUs (AMD EPYC), summing to 18 s.", "Together these used 29 vCPU-minutes."]}}